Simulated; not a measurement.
{"series": "Core levels after adsorption of CHx on bare CoSi₂(111), ending in a Si–Co–Si trilayer", "what_changes": "the number of H", "about": "These values are gathered from the members' own records, and the series may have further members that aren't given here. A pair of members is compared in the methods that have both. The methods disagree on it if two put it in opposite orders, each by more than any stated margin, and it's otherwise too close to tell if one is within that margin. Signs are counted likewise. A percentage is null where the mean size is within the margin. Agreement between methods doesn't show that they're right.", "quantities": [{"quantity": "C 1s binding energy from the Fermi level, in eV", "methods_and_checks": ["Plane-wave PAW DFT in VASP 6.6.1, as the difference of total energies with and without a core hole, corrected on a surface for the hole's periodic images. Each functional takes the same structure, which r²SCAN+rVV10 in our DFT code relaxed, mostly from a learned potential's proposal. Each element's binding energies are tied to one measured line, so the functionals' agreement on their size shows little, and it's their changes between members that test them. The runs have a frozen core, and on our test molecules r²SCAN's 2p shifts of Al, Si, P and S were on average 6 to 7% larger than all-electron PySCF's, by up to 0.6 eV, and some metals' were off by as large a share or more. A small shift whose initial- and final-state parts nearly cancel can be off by a larger one. A member with unlike atoms of an element gives the sort that its note names. Unless the quantity names an element, that atom can be of another element from one member to the next, as the one that binds comes first. Outside metals each face has its own zero, its vacuum level, so a change of binding energy between faces includes that of their potentials, and spectra wouldn't show it as it stands. Members can differ in their site and coverage, and their own records have the known errors."], "members": [{"member": "CH2", "note": "1s of C in CH2, bonded to 2 H, and to Si and Co of the surface; its sort is unchecked against measurements", "r²SCAN": 282.4, "RPBE": 282.53, "PBEsol": 282.66}, {"member": "CH3", "note": "1s of C in CH3, bonded to 3 H, and to Si of the surface; its sort is unchecked against measurements", "r²SCAN": 283.17, "RPBE": 283.27, "PBEsol": 283.29}], "agreement": {"margin": 0.1, "all methods": {"on_each_member's_sign": {"agree": 2, "disagree": 0}, "on_each_pair's_order": {"agree": 1, "disagree": 0}}, "RPBE against r²SCAN": {"on_each_member's_sign": {"agree": 2, "disagree": 0}, "on_each_pair's_order": {"agree": 1, "disagree": 0}, "mean_difference": 0.115, "mean_absolute_difference_as_percent_of_the_mean_size": 0.0, "mean_absolute_difference_in_changes_between_members_as_percent_of_their_mean_size": 3.9}, "PBEsol against r²SCAN": {"on_each_member's_sign": {"agree": 2, "disagree": 0}, "on_each_pair's_order": {"agree": 1, "disagree": 0}, "mean_difference": 0.19, "mean_absolute_difference_as_percent_of_the_mean_size": 0.1, "mean_absolute_difference_in_changes_between_members_as_percent_of_their_mean_size": 18.2}}}, {"quantity": "shift from the substrate's own line, of a surface atom that the species has changed, in eV", "methods_and_checks": ["Plane-wave PAW DFT in VASP 6.6.1, as the difference of total energies with and without a core hole, corrected on a surface for the hole's periodic images. Each functional takes the same structure, which r²SCAN+rVV10 in our DFT code relaxed, mostly from a learned potential's proposal. Each element's binding energies are tied to one measured line, so the functionals' agreement on their size shows little, and it's their changes between members that test them. The runs have a frozen core, and on our test molecules r²SCAN's 2p shifts of Al, Si, P and S were on average 6 to 7% larger than all-electron PySCF's, by up to 0.6 eV, and some metals' were off by as large a share or more. A small shift whose initial- and final-state parts nearly cancel can be off by a larger one. A member with unlike atoms of an element gives the sort that its note names. Unless the quantity names an element, that atom can be of another element from one member to the next, as the one that binds comes first. Outside metals each face has its own zero, its vacuum level, so a change of binding energy between faces includes that of their potentials, and spectra wouldn't show it as it stands. Members can differ in their site and coverage, and their own records have the known errors."], "members": [{"member": "CH2", "note": "2p3/2 of surface Co bonded to 7 Si, and to C of the species; its sort is unchecked against measurements", "r²SCAN": -0.17, "RPBE": -0.17, "PBEsol": -0.16}, {"member": "CH3", "note": "2p3/2 of surface Si bonded to 3 Co and 3 Si, and to C of the species; its sort is unchecked against measurements", "r²SCAN": -0.44, "RPBE": -0.43, "PBEsol": -0.41}], "agreement": {"margin": 0.1, "all methods": {"on_each_member's_sign": {"agree": 2, "disagree": 0}, "on_each_pair's_order": {"agree": 1, "disagree": 0}}, "RPBE against r²SCAN": {"on_each_member's_sign": {"agree": 2, "disagree": 0}, "on_each_pair's_order": {"agree": 1, "disagree": 0}, "mean_difference": 0.005, "mean_absolute_difference_as_percent_of_the_mean_size": 1.6, "mean_absolute_difference_in_changes_between_members_as_percent_of_their_mean_size": 3.7}, "PBEsol against r²SCAN": {"on_each_member's_sign": {"agree": 2, "disagree": 0}, "on_each_pair's_order": {"agree": 1, "disagree": 0}, "mean_difference": 0.02, "mean_absolute_difference_as_percent_of_the_mean_size": 6.6, "mean_absolute_difference_in_changes_between_members_as_percent_of_their_mean_size": 7.4}}}]}